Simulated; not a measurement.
{"formula": "Cu2CdSiSeS3", "space_group": "Cm", "property": "point defect", "of": {"defect": "Cr on Cu's site"}, "method": {"name": "r²SCAN supercell at one k-point, searched from several starting structures in PBEsol, corrected for its size, and set against HSE06's band edges", "program": "VASP 6.6.1, with our DFT code for the band edges and the permittivity, and pydefect 0.10.1 for the correction", "known_error": "Twenty-nine levels of Ti to Cu, nearly all in tetrahedral semiconductors, were 0.2 eV from measured ones on average, but both in gaps of over 3.5 eV were 0.8 too high; formation energies were 0.5 eV off for Schottky and Frenkel pairs, nearly all in halides, and a like calculation of neutral oxygen vacancies was 0.8 eV off."}, "notes": ["Charges from +3 to −1 were calculated, in a supercell of 48 atoms whose images lie 10.1 Å apart. There, at one mean-value k-point, away from Γ, VASP relaxed 30 defect structures with PBEsol, and then, with r²SCAN, the best at each charge that the defect held. A relaxation stops, often at its first step in the second functional, once it is predicted to gain under 4 meV more in the first or 8 meV in the second, and that gain is counted. One that runs out of steps may have up to 50 meV left. The size correction (after Kumagai and Oba) uses a static permittivity of 9.2 to 10.3 by axis.", "Only the nearest neighbours are listed, so longer bonds may be left out.", "The remaining notes are on the crystal's structure and ground state.", "r²SCAN puts Cu's and Ag's filled d levels too high, so such a compound's gap is typically 0.6 to 1.1 eV too narrow, and can close."], "caution": "Some of these results are doubtful; see the notes after them.", "structure": {"cell": {"a": 7.823, "b": 7.805, "c": 6.473, "beta": 126.49}, "sites": [["Cu", "4b", 0, 0.2357, 0], ["Cd", "2a", 0.4908, 0, 0.4784], ["Si", "2a", 0.9813, 0, 0.4806], ["Se", "2a", 0.3443, 0, 0.7537], ["S", "2a", 0.8945, 0, 0.7394], ["S", "4b", 0.3595, 0.2823, 0.2265]], "relaxed_in": "r²SCAN", "starting_structure": "a calculated one from the Open Quantum Materials Database"}, "values": {"host_band_gap_eV": 2.09, "stable_charges": [1, 0], "further_charges_may_be_stable": true, "transition_levels": [{"charges": "+1/0", "above_valence_band_eV": 1.03, "below_conduction_band_eV": 1.06}], "formation_energy_with_fermi_level_at_valence_band_top_eV": {"+1": 0.41, "0": 1.44, "-1": 4.04}, "formation_energy_with_fermi_level_in_mid_gap_eV": 1.44, "growth_for_these_energies": {"favours_the_defect": "most", "chemical_potentials_from_elements_at_0_K_eV": {"Cr": -1.14, "Cu": -0.03}, "in_equilibrium_with": ["the phases into which the crystal would decompose, in its place", "solid CdSe from the Materials Project", "solid Cu₄Si from our own calculations", "solid SiS₂ from the Materials Project", "solid Cu₅Si₂S₇ (structure by analogy)", "solid CdCr₂S₄ from the Materials Project", "solid CdCr₂Se₄ from the Materials Project"]}, "unpaired_electrons": {"+1": 4, "0": 5}, "capture_of_a_carrier": {"charge_before": 1, "captures": "electron", "zero_phonon_line_eV": 1.06, "relaxation_energy_eV": 0.16, "mean_phonon_energy_meV": 38, "huang_rhys_factor": 4.2, "classical_barrier_to_nonradiative_capture_eV": 1.28, "emission_peak_if_radiative_eV": 0.9, "emission_width_at_300_K_eV": 0.23}}, "ground_state": {"method": "r²SCAN", "program": "our DFT code", "energy_above_hull_meV_per_atom": 14, "magnetic_order": "none"}, "notes_on_the_results": {"notes": ["Aligned by the mean electrostatic potential, HSE06's valence-band top lies 0.71 eV below r²SCAN's, and its conduction-band bottom 0.13 eV above r²SCAN's, whose gap is 1.25 eV with the supercell's settings. Unless it is said below, a deep level stays put while those edges move, so its depth changes by that edge's shift.", "At a charge of +1, with four unpaired electrons and 92% of the atoms' spin on one Cr, it has 3 S at 2.38 to 2.44 Å and 1 Se at 2.51 Å, where Cu had 3 S at 2.30 Å and 1 Se at 2.44 Å. At a charge of 0, with five unpaired electrons and 93% of the atoms' spin on one Cr, it has 3 S at 2.41 Å and 1 Se at 2.56 Å, where Cu had 3 S at 2.30 Å and 1 Se at 2.44 Å.", "These energies put the crystal 14 meV per atom above its competing phases of other formulas, which is within the functional's error, so it is taken as level with them, which narrows the chemical potentials' range or fixes them.", "At a charge of +1 the defect can capture an electron from the conduction-band bottom, which frees 1.06 eV. The atoms then move, by 2.5 amu^½ Å in mass-weighted distance, and give 0.16 eV to phonons, so the emission peaks at 0.90 eV. Of that relaxation, 0.07 eV is the correction for the cell's size, mostly for the ions' polarisation beyond it. The motion and its forces are only those within the cell. By the forces that set off that motion, the phonons' mean energy is 38 meV, and so the Huang–Rhys factor is 4.2. That makes the band 0.18 eV wide at half its height in the cold, and 0.23 eV at 300 K. The two states' parabolas cross 1.3 eV up, which is the classical barrier to capture without light. Any error in HSE06's gap passes into these energies. Stiff modes rule the phonons' mean energy, so the Huang–Rhys factor is a lower bound. This isn't the light of a transition within Cr's own d or f shells, which wasn't calculated. In our tests in GaN, this method's emission peaks were 0.15 to 0.9 eV too low.", "Where Cr has a partly filled d or f shell, its levels are less sure, since r²SCAN misplaces such a shell. At a charge of +3 a state with four unpaired electrons lay lowest in PBEsol, but had some of its charge in a band. So the one that was kept, with no unpaired electrons, may be an excited state, and that charge more stable than it seems.", "These numbers aren't settled, and are only for information. With the Fermi level at the valence-band top, the formation energy came out at 1.79 eV at a charge of +3 and 0.89 eV at +2."]}, "run_times": {"this_property": ["Our DFT code, r²SCAN single point (8 atoms, 60 k-points): 7 s on 4 vCPUs (AMD EPYC 9R45).", "Our DFT code, HSE06 single point with band energies (8 atoms, 100 k-points, bands at 3 k-points): 95 s on 16 vCPUs (AMD EPYC).", "Our DFT code, r²SCAN single point with band energies (8 atoms, 128 k-points, bands at 4 k-points): 14 s on 4 vCPUs (AMD EPYC).", "Our DFT code, r²SCAN DFPT Γ-point phonons, permittivity and Born charges with their ground state (8 atoms, 128 k-points, further k-points of its own for the field's response): 3.9 min on 16 vCPUs (Intel Xeon).", "pydefect, finite-size charge corrections, 31 runs: 1 to 3 s each on 4 vCPUs, summing to 60 s.", "Its runs, timed or not, include those on the perfect crystal, and any on an element, but not those behind its hull of competing phases."]}}